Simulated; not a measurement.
{"formula": "Ti2AlC", "space_group": "P6_3/mmc", "property": "relaxed structure and ground state", "method": {"name": "r²SCAN", "program": "VASP 6.6.1", "in_general": "The crystal is relaxed with density functional theory in VASP, a plane-wave PAW code, using r²SCAN, a meta-GGA functional, with spin. DFT starts from a learned potential's guess (PET-MAD or PET-OMat) where that lies near the starting structure, and from the starting structure too where the guess goes far. A few collinear magnetic orders are tried wherever a moment survives, and the relaxation keeps the starting symmetry unless such an order lowers it. All this is at 0 K, for perfectly ordered crystals, without zero-point energy, spin–orbit coupling, a Hubbard U or long-range dispersion forces. VASP gives the energies, forces and stresses, and our own optimiser moves the atoms and the cell, with the stress corrected for the finite cutoff."}, "values": {"volume_Å3_per_atom": 13.85, "density_g_per_cm3": 4.04, "formation_energy_eV_per_atom": -0.79, "cohesive_energy_eV_per_atom": 5.93, "band_gap_eV": 0.0, "magnetic_order": "none"}, "structure": {"cell": {"a": 3.055, "c": 13.707}, "sites": [["Ti", "4f", "1/3", "2/3", 0.5836], ["Al", "2c", "1/3", "2/3", 0.25], ["C", "2a", 0, 0, 0]], "relaxed_in": "r²SCAN", "starting_structure": "a calculated one from the Materials Project", "before_relaxation": {"space_group": "P6_3/mmc", "cell": {"a": 3.057, "c": 13.686}, "sites": [["Ti", "4f", "1/3", "2/3", 0.584], ["Al", "2c", "1/3", "2/3", 0.25], ["C", "2a", 0, 0, 0]]}}, "notes_on_the_results": {"notes": ["Relaxed Ti₂AlC: space group P6_3/mmc, 8 atoms in the primitive cell, 13.85 Å³ per atom, 4.04 g/cm³", "Neighbours: Ti has 3 C at 2.10 Å, 3 Al at 2.88 Å and 9 Ti (3 at 2.89 and 6 at 3.05 Å). Al has 6 Ti at 2.88 Å and 6 Al at 3.05 Å [anticuboctahedron]. C has 6 Ti at 2.10 Å [CTi₆ octahedron, angles 87 to 93°].", "Formation energy: −0.790 eV per atom, from ω-Ti (space group P6/mmm, lower in r²SCAN than its usual form), fcc Al (space group Fm-3m) and graphite (space group P6_3/mmc).", "Magnetism: no moments. No lower state came from starting with parallel spins.", "Band gap (r²SCAN): none, so it is a metal. The density of states at the Fermi level, averaged over about 0.1 eV, is 0.31 per eV per atom."]}, "run_times": {"this_calculation": ["VASP, r²SCAN single point, 4 runs (8 atoms): from 69 s (363 k-points, light settings) to 2.6 min (363 k-points, spin-polarised, light settings) on 4 vCPUs (Intel Xeon), summing to 6.9 min.", "The learned potential PET-OMat, finite-difference Hessian to precondition DFT's relaxation (8 atoms): 8 s on 4 vCPUs (AMD EPYC).", "VASP, r²SCAN relaxation (8 atoms, 300 k-points, 2 steps): 3.4 min on 4 vCPUs (Intel Xeon).", "VASP, r²SCAN single point with band energies (8 atoms, 507 k-points, bands at 114 k-points): 4.9 min on 4 vCPUs (Intel Xeon).", "Together these used 61 vCPU-minutes."]}}